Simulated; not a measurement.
{"material": "amorphous Ga₂₆Ge₂₅Se₄₉", "family": "infrared chalcogenide glasses", "design": {"base": "Se", "second": "Ga", "second_percent": 26, "third": "Ge", "third_percent": 25, "fourth": null, "fourth_percent": 0}, "nominal_atomic_percent": {"Ga": 26.0, "Ge": 25.0, "Se": 49.0}, "method": "One cell of this glass, which learned potentials quenched from the melt and DFT then relaxed. One cell's values scatter about the glass's. The melts were cooled under a load, which was chosen to bring six trial glasses near their measured densities. So fast a quench leaves more disorder than a real glass has, and the composition may really crystallise or unmix. VASP then calculated the cells in r²SCAN+rVV10 at one k-point, without spin. A cell counts as relaxed if no force is over 0.15 eV/Å. A learned potential proposes how the ions follow a strain or a field, and directions in which it slides are pinned. That can leave one cell's modulus a fifth too high. The moduli are Voigt's averages, an upper bound. Neighbours are counted within 0.4 Å of the sum of their covalent radii but not across four-membered rings, and their means are over the atoms. The mean bond length averages each kind of bond's median. The formation energy is from the elements' crystals and molecules, whose runs had their own cutoff and k-meshes, with no correction. The electrons' responses are plain r²SCAN's. The spectrum is of independent electrons on a finer mesh, with the empty bands raised by HSE06's shift. Tauc's line is fitted where α is 100,000 to 400,000 per cm. The index is at 1550 nm, from that spectrum alone. The index leaves out the defects' absorption, below the Tauc gap or under 0.25 eV in r²SCAN. A nearly gapless cell's index can be a fifth from the others'.", "check_against_measurements": {"summary": "Against measurements on chalcogenide films and glasses, this method's mean error, and its root-mean-square error in a change, were: density 3% low and 4% (32 cases, and 1 with no value); Young's modulus 14% low and 20% (32 cases); index 7% high and 11% (18 cases); dielectric constant κ 4% high and 24% (8 cases, and 2 with no value); Tauc gap 22% low and 29% (27 cases). Over amorphous materials of all sorts, they were 1% high and 2% for 50 bond lengths, and 1% high and 13% for 53 coordination numbers. Between like materials the Tauc gap did no better than predicting no change. There were too few cases to judge dielectric constant κ. No formation energy or thermal conductivity was compared.", "properties": {"density": {"bar": "met", "least_change_taken_as_resolved": "10%"}, "Young's modulus": {"bar": "missed, with an error in a change of 20%, against a bar of 13% and 44% for predicting no change", "least_change_taken_as_resolved": "22%"}, "refractive index": {"bar": "missed, with an error in a change of 11%, against a bar of 3.5% and 22% for predicting no change", "least_change_taken_as_resolved": "13%"}, "mean bond length": {"bar": "missed, with an error in a change of 2.7% among films, against a bar of 2% and 22% for predicting no change", "least_change_taken_as_resolved": "4%"}, "mean coordination number": {"bar": "missed, with an error in a change of 13% (15% among films), against a bar of 10% and 69% for predicting no change", "least_change_taken_as_resolved": "17%"}}, "failed": {"Tauc gap, between like materials": "an error in a change of 29%, against a bar of 9% and 24% for predicting no change"}}, "atoms_in_the_cell": {"Ga": 26, "Ge": 25, "Se": 49}, "density_g_per_cm3": 4.892, "youngs_modulus_gpa": 42.826, "mean_coordination": 3.26, "mean_bond_length_angstrom": 2.476, "formation_energy_ev_per_atom": -0.356, "bulk_modulus_gpa": 29.597, "shear_modulus_gpa": 17.01, "failures": [], "structure_from_the_learned_potential": {"cubic_cell_side_angstrom": 13.668, "positions_angstrom": {"Ga": [[4.901, 8.407, 13.583], [7.956, 7.344, 8.709], [12.336, 6.975, 3.787], [13.666, 6.277, 7.345], [4.038, 5.625, 8.517], [11.656, 3.901, 1.755], [10.781, 0.233, 0.483], [7.1, 12.055, 0.68], [6.743, 4.222, 6.13], [4.525, 3.984, 2.323], [4.351, 0.676, 2.206], [11.959, 5.475, 11.472], [5.239, 12.625, 7.437], [8.47, 1.223, 7.413], [9.829, 3.168, 12.05], [9.07, 11.635, 6.37], [12.675, 12.292, 5.03], [0.818, 2.179, 6.581], [1.197, 9.551, 5.582], [1.27, 12.528, 0.361], [6.652, 2.379, 0.725], [10.913, 1.15, 4.452], [8.487, 7.71, 5.323], [9.884, 9.398, 2.158], [4.772, 2.236, 8.429], [0.047, 2.248, 12.717]], "Ge": [[5.407, 9.879, 11.599], [4.187, 10.844, 2.562], [10.483, 12.07, 8.372], [7.298, 2.603, 4.283], [1.699, 10.187, 13.429], [11.453, 10.362, 0.569], [13.102, 7.632, 11.353], [12.159, 2.721, 9.283], [2.67, 5.181, 12.356], [4.189, 7.675, 5.044], [0.399, 10.13, 7.896], [1.543, 11.099, 9.82], [12.464, 8.863, 9.326], [1.447, 5.516, 0.96], [5.331, 8.737, 7.152], [3.315, 2.196, 6.382], [11.241, 10.736, 10.272], [6.276, 4.954, 11.249], [7.998, 8.907, 12.382], [13.257, 8.943, 13.428], [9.904, 10.598, 12.344], [1.858, 7.324, 11.144], [6.733, 8.471, 1.783], [2.514, 13.216, 8.803], [2.856, 9.618, 11.345]], "Se": [[7.15, 13.235, 6.086], [4.719, 10.579, 8.478], [1.273, 1.541, 8.91], [9.201, 7.576, 10.707], [12.819, 12.267, 7.454], [4.962, 5.843, 13.274], [6.798, 0.313, 2.1], [2.543, 12.826, 2.555], [2.796, 5.437, 2.971], [4.593, 2.18, 4.17], [1.712, 0.592, 12.46], [10.591, 4.936, 13.502], [11.488, 1.328, 12.139], [13.635, 10.534, 3.822], [4.169, 2.389, 0.487], [8.552, 5.839, 6.865], [10.197, 1.901, 2.155], [4.126, 3.866, 10.164], [9.903, 2.539, 6.042], [3.548, 10.156, 4.963], [11.537, 7.218, 7.909], [0.135, 3.915, 10.974], [10.303, 12.428, 4.332], [13.193, 7.087, 1.448], [2.0, 7.001, 8.656], [13.388, 0.971, 4.606], [6.972, 4.229, 2.256], [10.291, 4.363, 9.983], [2.926, 8.969, 1.463], [4.824, 0.111, 9.606], [12.94, 3.981, 7.128], [0.732, 7.115, 5.158], [11.291, 4.86, 3.877], [7.86, 9.404, 6.983], [7.473, 2.528, 12.15], [9.512, 0.32, 9.336], [4.372, 4.954, 6.299], [8.82, 7.546, 0.925], [3.104, 13.253, 6.379], [12.492, 12.452, 1.336], [6.538, 7.274, 3.925], [7.726, 10.59, 2.589], [0.277, 3.231, 1.286], [5.582, 7.345, 9.332], [8.933, 12.786, 12.922], [10.558, 8.662, 4.409], [13.241, 11.849, 11.086], [5.078, 11.75, 13.217], [7.078, 2.977, 8.327]]}}, "structure_relaxed_by_dft": {"cubic_cell_side_angstrom": 13.653, "positions_angstrom": {"Ga": [[4.889, 8.31, 13.615], [7.89, 7.195, 8.907], [12.222, 7.137, 3.826], [0.024, 6.282, 7.331], [3.921, 5.5, 8.587], [11.781, 3.972, 1.718], [10.808, 0.269, 0.416], [7.126, 12.056, 0.61], [6.755, 4.203, 6.268], [4.584, 4.02, 2.39], [4.319, 0.686, 2.142], [12.031, 5.484, 11.422], [5.227, 12.597, 7.413], [8.457, 1.182, 7.347], [9.899, 3.206, 12.042], [8.74, 11.288, 5.718], [12.643, 12.287, 4.944], [0.84, 2.191, 6.494], [1.194, 9.51, 5.54], [1.249, 12.516, 0.261], [6.77, 2.423, 0.784], [10.936, 1.284, 4.292], [8.366, 7.835, 5.612], [9.867, 9.463, 2.276], [4.775, 2.212, 8.438], [0.118, 2.254, 12.652]], "Ge": [[5.386, 9.757, 11.67], [4.179, 10.849, 2.558], [10.228, 11.824, 8.019], [7.315, 2.583, 4.412], [1.653, 10.161, 13.365], [11.423, 10.355, 0.577], [13.135, 7.668, 11.34], [12.213, 2.697, 9.253], [2.795, 5.321, 12.278], [4.185, 7.624, 5.231], [0.366, 10.136, 7.827], [1.468, 11.126, 9.759], [12.441, 8.892, 9.328], [1.502, 5.553, 0.864], [5.302, 8.612, 7.431], [3.31, 2.086, 6.366], [11.16, 10.813, 10.119], [6.27, 4.912, 11.184], [7.991, 8.913, 12.533], [13.206, 8.88, 13.486], [9.943, 10.544, 12.285], [1.932, 7.405, 11.138], [6.729, 8.448, 1.862], [2.487, 13.188, 8.784], [2.85, 9.706, 11.266]], "Se": [[6.981, 13.387, 6.018], [4.61, 10.598, 8.525], [1.186, 1.486, 8.829], [8.995, 7.214, 11.02], [12.697, 12.203, 7.36], [5.087, 5.794, 13.284], [6.769, 0.308, 2.093], [2.527, 12.797, 2.47], [2.909, 5.582, 2.867], [4.472, 2.139, 4.144], [1.806, 0.587, 12.374], [10.686, 5.003, 13.456], [11.542, 1.348, 12.048], [0.008, 10.533, 3.759], [4.268, 2.471, 0.493], [8.558, 5.807, 6.966], [10.214, 2.011, 2.0], [3.982, 3.728, 10.214], [9.749, 2.608, 5.856], [3.551, 10.066, 4.934], [11.545, 7.164, 7.969], [0.243, 3.945, 10.919], [10.38, 12.611, 4.129], [13.246, 7.142, 1.541], [2.014, 7.048, 8.605], [13.388, 1.027, 4.557], [7.05, 4.251, 2.375], [10.348, 4.376, 9.954], [2.896, 8.971, 1.437], [4.778, 0.079, 9.594], [12.946, 3.982, 7.101], [0.754, 7.091, 5.167], [11.348, 4.87, 3.846], [7.733, 9.249, 7.538], [7.578, 2.52, 12.182], [9.718, 0.264, 9.094], [4.395, 4.904, 6.357], [8.869, 7.551, 1.059], [3.025, 13.164, 6.379], [12.523, 12.464, 1.265], [6.48, 7.377, 4.117], [7.688, 10.638, 2.567], [0.373, 3.168, 1.242], [5.468, 7.129, 9.551], [8.971, 12.764, 12.841], [10.388, 8.775, 4.593], [13.162, 11.968, 10.951], [5.08, 11.746, 13.161], [7.099, 2.929, 8.411]]}}, "run_times": ["melt and quench on a learned NEP in LAMMPS, and an anneal on PET-MAD-S 1.6, 6 runs (100 atoms): 1,034 to 1,424 s each on 4 vCPUs (AMD EPYC).", "r²SCAN+rVV10 relaxation in VASP, 6 runs (100 atoms): 292 to 895 s each on 16 vCPUs (AMD EPYC, Intel Xeon).", "r²SCAN response to a field in VASP, 4 runs (100 atoms): 1,167 to 1,825 s each on 16 vCPUs (AMD EPYC, Intel Xeon).", "r²SCAN+rVV10 force constants in VASP, 4 runs (100 atoms): 528 to 638 s each on 16 vCPUs (AMD EPYC).", "r²SCAN+rVV10 elastic constants in VASP, 6 runs (100 atoms): 518 to 795 s each on 16 vCPUs (AMD EPYC, Intel Xeon).", "HSE06 levels in VASP, 4 runs (100 atoms): 148 to 230 s each on 16 vCPUs (AMD EPYC).", "r²SCAN optical spectrum in VASP, 4 runs (100 atoms): 319 to 566 s each on 16 vCPUs (AMD EPYC)."]}